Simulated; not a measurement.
{"formula": "BaRh2In2", "space_group": "P4/nmm", "property": "plasma frequency and Fermi velocity", "method": {"name": "r²SCAN", "program": "The DFT code and BoltzTraP2 26.3.1", "known_error": "In our tests on 28 metals, its plasma frequencies missed the measured ones by 13% in the median and were mostly too high, most of all in the magnets Fe and FeSn, at 1.7 and 2.6 times the measured."}, "notes": ["BoltzTraP2 interpolated the bands from 1440 irreducible k-points. The sums over the Fermi surface are at 300 K, without spin–orbit coupling. The plasma frequency is Drude's, unscreened. All electrons are taken to have one mean free path λ, which isn't calculated. Correlations that make electrons heavier are left out."], "caution": "The crystal's structure or ground state is in some doubt; see the notes after the results.", "structure": {"origin_choice": 2, "cell": {"a": 4.701, "c": 10.686}, "sites": [["Ba", "2c", 0.25, 0.25, 0.2328], ["Rh", "2a", 0.75, 0.25, 0], ["Rh", "2c", 0.25, 0.25, 0.6232], ["In", "2b", 0.75, 0.25, 0.5], ["In", "2c", 0.25, 0.25, 0.8789]], "relaxed_in": "r²SCAN", "starting_structure": "a calculated one from the Open Quantum Materials Database"}, "values": {"plasma_frequency_eV": 2.95, "rms_fermi_velocity_1e5_m_per_s": 4.26, "resistivity_times_mean_free_path_1e-16_ohm_m2": 26.0, "lowest_plasma_frequency_eV": 2.11, "highest_plasma_frequency_eV": 3.29, "resistivity_times_mean_free_path_along_best_axis_1e-16_ohm_m2": 20.7, "resistivity_times_mean_free_path_along_worst_axis_1e-16_ohm_m2": 54.1}, "ground_state": {"method": "r²SCAN", "program": "dft", "energy_above_hull_meV_per_atom": 28, "magnetic_order": "none"}, "notes_on_the_results": {"notes": ["The plasma frequency is 3.29 eV in the ab plane and 2.11 along c, with a root mean square of 2.95. On their own k-mesh, these sums have 0.44 states per eV and atom at the Fermi level.", "The resistivity times λ is 20.7 × 10⁻¹⁶ Ω m² in the ab plane and 54.1 along c, with a harmonic mean of 26.0.", "The remaining notes are on the crystal's structure and ground state.", "Another structure of this formula, one from Alexandria in space group Fddd, lies 18 meV per atom below the crystal."]}, "run_times": {"this_property": ["r²SCAN single point with band energies (10 atoms, 196 k-points, bands at 40 k-points): 13 s on 4 vCPUs (AMD EPYC).", "r²SCAN single point with band energies, 8 runs (10 atoms, 196 k-points): from 8 s (bands at 228 k-points) to 29 s (bands at 1,440 k-points) on 16 vCPUs, summing to 2.3 min.", "BoltzTraP2, band interpolation and Boltzmann transport, 5 runs (10 atoms, 8 bands): from 3 s (40 irreducible k-points) to 21 s (1,440 irreducible k-points) on 4 vCPUs (AMD EPYC), summing to 40 s.", "Together these used 41 vCPU-minutes."]}}